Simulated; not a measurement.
{"formula": "Rb3Ca2HgF9", "space_group": "P-3m1", "property": "relaxed structure and formation energy", "method": {"name": "r²SCAN", "program": "dft", "known_error": "On oxides and halides in our tests, it missed measured formation enthalpies by 0.07 eV per atom and volumes by 1% on average. Its competing phases and elements may have used any of our builds. Put on one zero, their energies agreed within 0.13 meV per atom in nine of ten, but about one magnetic run in fifty ended in another state."}, "notes": ["A learned potential took the relaxation's first steps, and DFT finished it. No distortion of lower symmetry was looked for, except any that an order of spins or orbitals brings, so the crystal may be unstable against one.", "The values with spin–orbit coupling rest on a further run, with no atom moved. All the others leave it out.", "The hull is built from a list of measured and predicted phases of these elements, in the same method. Most of those were relaxed by a learned potential and then loosely by DFT, which in a few left the potential's cell as it was.", "A label such as Rb1 counts that element's sites, in the structure's order.", "The formation energy is relative to bcc Rb, fcc Ca, solid Hg and F₂ molecules.", "Our list of phases has no other structure of this formula, so none was compared.", "The gap of a halide in r²SCAN is typically 25 to 35% too narrow, by our tests.", "With spin–orbit coupling a gap in r²SCAN is usually too narrow, so it needn't be nearer the real one than the gap without."], "structure": {"cell": {"a": 6.332, "c": 7.764}, "sites": [["Rb", "1a", 0, 0, 0], ["Rb", "2d", "1/3", "2/3", 0.3415], ["Ca", "2d", "1/3", "2/3", 0.8389], ["Hg", "1b", 0, 0, 0.5], ["F", "3e", 0.5, 0, 0], ["F", "6i", 0.1698, 0.8302, 0.6701]], "relaxed_in": "r²SCAN", "before_relaxation": {"source": "a calculated one from the Alexandria database", "space_group": "P-3m1", "cell": {"a": 6.43, "c": 7.888}, "sites": [["Rb", "1a", 0, 0, 0], ["Rb", "2d", "1/3", "2/3", 0.3416], ["Ca", "2d", "1/3", "2/3", 0.8397], ["Hg", "1b", 0, 0, 0.5], ["F", "3e", 0.5, 0, 0], ["F", "6i", 0.1701, 0.8299, 0.6709]]}}, "values": {"formation_energy_eV_per_atom": -3.2, "energy_above_hull_meV_per_atom": 6, "cohesive_energy_eV_per_atom": 4.19, "band_gap_eV": 4.34, "gap_is_direct": false, "least_direct_gap_eV": 4.4, "density_g_per_cm3": 4.36, "volume_Å3_per_atom": 17.97, "magnetic_order": "none", "formation_energy_with_spin_orbit_eV_per_atom": -3.196, "band_gap_with_spin_orbit_eV": 4.22, "least_direct_gap_with_spin_orbit_eV": 4.27, "dimensions_of_bonding": 3, "is_polar": false, "nearest_neighbours_Å": {"Ca–F": 2.21, "Hg–F": 2.28, "Rb–F": 3.12}, "neighbours": {"Rb1": "12 F at 3.17 Å [RbF₁₂ cuboctahedron]", "Rb2": "12 F (3 at 3.12, 6 at 3.17 and 3 at 3.22 Å) [RbF₁₂ cuboctahedron]", "Ca": "6 F (3 at 2.21 and 3 at 2.22 Å) [CaF₆ octahedron]", "Hg": "6 F at 2.28 Å [HgF₆ octahedron]", "F1": "2 Ca at 2.21 Å (180° apart) and 4 Rb (2 at 3.17 and 2 at 3.22 Å)", "F2": "1 Ca at 2.22 Å, 1 Hg at 2.28 Å and 4 Rb (1 at 3.12 and 3 at 3.17 Å)"}, "shortest_distances_of_other_pairs_Å": {"Rb–Hg": 3.86, "Rb–Ca": 3.86}, "lowest_mixture_of_other_formulas": [{"formula": "RbCaF3", "space_group": "Pnma", "share_of_atoms": 0.667, "formation_energy_eV_per_atom": -3.722, "structure_is_by_analogy": true}, {"formula": "RbHgF3", "space_group": "Pnma", "share_of_atoms": 0.333, "formation_energy_eV_per_atom": -2.174, "structure_is_by_analogy": true}], "energy_above_that_mixture_meV_per_atom": 6}, "notes_on_the_results": {"notes": ["Through its 6 F, Ca shares corners with 3 Ca (Ca–F–Ca 180°) and 3 Hg. Through its 6 F, Hg shares corners with 6 Ca. That count leaves out Rb.", "The RbHgF₃ in the mixture lies 11 meV per atom below a measured form, which is in space group Pm-3m (COD 1527534).", "No moments survive from a start with parallel spins.", "The band gap is indirect, from A to Γ. The least direct gap lies at Γ."]}, "run_times": {"relaxation_and_ground_state": ["The learned potential PET-MAD, first guess at the structure, which DFT may not use (15 atoms): 12 s on 4 vCPUs (Intel Xeon).", "r²SCAN single point, 3 runs (15 atoms): from 6 s (36 k-points) to 12 s (36 k-points, spin-polarised) on 4 vCPUs, summing to 26 s.", "r²SCAN relaxation (15 atoms, 36 k-points, 4 steps): 11 s on 4 vCPUs (Intel Xeon).", "r²SCAN single point with band energies (15 atoms, 36 k-points, bands at 64 k-points): 5 s on 16 vCPUs (AMD EPYC).", "r²SCAN single point with band energies (15 atoms, 36 k-points, bands at 37 k-points): 15 s on 4 vCPUs (Intel Xeon).", "r²SCAN+SOC single point with band energies, 2 runs (15 atoms, 36 k-points): 8 s (with a search for the band edges over many further k-points) and 12 s (bands at 9 k-points) on 16 vCPUs (Intel Xeon).", "Together these used 11 vCPU-minutes."]}}